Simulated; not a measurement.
{"formula": "SmIrIn", "space_group": "P-62m", "property": "Bader charges", "method": {"name": "r²SCAN, with Bader's analysis of the density", "program": "our DFT code", "known_error": "In our tests on ten compounds of lanthanides with 4f in the core, our DFT code's charge on the lanthanide was 0.03 to 0.08 e higher than VASP's, and no other element's differed by more."}, "notes": ["Sites are numbered by element in the order of the structure's list, and are given only where an element's atoms differ by 0.05 e or more.", "A Bader charge is not an oxidation state: in a salt it's usually smaller, and in an alloy it also counts how the atoms share the space.", "Our own script averages the atoms' charges, and gives any maximum of the density on a bond between two like atoms of a non-metal or metalloid to those atoms.", "Electrons between the atoms, as in an electride, count as an atom's unless the density has a maximum there.", "The values leave out spin–orbit coupling.", "The remaining notes are on the crystal's structure and ground state.", "Sm is calculated as trivalent, with its 4f electrons held in the core, so their moment and levels are left out. Its PAW file is pslibrary's, regenerated with an added f projector that was set by agreement with VASP.", "The ground state's values with spin–orbit coupling are our DFT code's without it, plus the changes that VASP finds in r²SCAN, since our DFT code can't add it with our PAW files that hold 4f electrons in the core."], "values": {"mean_charges_e": {"Sm": 1.54, "Ir": -1.72, "In": 0.19}, "charges_of_unlike_sites_e": {"Ir1": -1.64, "Ir2": -1.76}, "mean_basin_volumes_Å3": {"Sm": 18.2, "Ir": 27.1, "In": 20.3}}, "structure": {"cell": {"a": 7.523, "c": 4.022}, "sites": [["Sm", "3f", 0.4089, 0, 0], ["Ir", "1a", 0, 0, 0], ["Ir", "2d", "1/3", "2/3", 0.5], ["In", "3g", 0.7474, 0, 0.5]], "relaxed_in": "r²SCAN", "starting_structure": "a calculated one from the Materials Project"}, "ground_state": {"method": "r²SCAN", "program": "our DFT code", "energy_above_hull_meV_per_atom": 0, "magnetic_order_without_4f_moments": "none"}, "run_times": {"this_property": ["Our DFT code, r²SCAN single point with Bader charges (9 atoms, 588 k-points): 46 s on 4 vCPUs (AMD EPYC)."]}}